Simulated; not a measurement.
{"material": "amorphous Zr₂Al₂O₇", "defect": "Al vacancy", "method": "These results are calculated by density functional theory, in the hybrid HSE06 unless a key names another functional. The film is modelled by 6 periodic cells, with no surface, which were chosen from 8 for a low energy and a wide gap. First the learned potential PET-MAD-S 1.6 quenched them from the melt at about 60 K/ps, with springs to keep hot anions from pairing. r²SCAN then aged each by keeping whichever of over 100 local disturbances lowered it, and r²SCAN+rVV10 relaxed it to zero stress. Plain r²SCAN then relaxed its atoms once more. Each site is a random Al atom of a cell. The film only relaxes about the defect, and isn't melted or annealed with it. The search can move the defect by a bond or more, and to another place at each charge. Our plane-wave PAW DFT code relaxed each charge at fixed volume and spin, first in r²SCAN (500 eV) from distorted starts and from the neighbouring charges' structures, and then in HSE06 (450 eV) from the best of those, at Γ. Spin–orbit coupling and zero-point motion are left out. Charged cells have Kumagai and Oba's correction, and vertical levels that of Gake et al., both in our own code, with the film's dielectric constants from perturbation theory in r²SCAN, at Γ in one to three of its cells.", "known_error": "In our tests, mostly on vacancies, H and main-group guests in oxides and nitrides, a site's thermodynamic level in HSE06 moved by 0.05 eV in VASP at the same structures (root mean square), by 0.2 in a cell four times as large, and by 0.2 with 60% more starts, which moved a mean of six sites by 0.1. Most hardly moved, and a few by 1 eV or more. Those starts moved HSE06's vertical levels by 0.4 eV, and formation energies in both HSE06 and r²SCAN by 0.2, apart from two sites in Si₃N₄. Where we compared them, HSE06's gaps of such cells lay from about 1.5 eV under measured ones (SiO₂ and AlN) to about 1 over (Nb₂O₅), so whether a level near an edge is in a real film's gap isn't settled.", "check_against_measurements": "In HSE06, eleven vertical levels in amorphous oxides were 0.9 eV from measured absorption, photoemission and detrapping energies (root mean square), which misses our bar of 0.6, though an absorption also has the attraction that these leave out. The error in a change was 1.2 eV, against 2.1 for predicting none. HSE06's thermodynamic levels in two silicate glasses failed against redox potentials in melts: under 80% of pairs were in order, and changes were worse than predicting none. A melt compensates each charge and these cells don't, and the errors follow the defect's charge, by about 1 eV for each unit.", "definitions": "A level is the Fermi level at which two relaxed charges are equal in energy, whatever barrier lies between them. A vertical level keeps the atoms of its first charge, and has no attraction between electron and hole. Each method's edges are its own highest filled and lowest empty levels of the same cell with nothing added. They can be tail states, and they and the film's own traps can lie on the miscoordinated atoms that a fast quench leaves. U is the level at which a charge gains an electron less that at which it loses one. It is given only at sites where every carrier is on or beside the defect, so its mean needn't be the difference of the mean levels. A carrier counts as spread if under about half of it lies in a sphere of 15 atoms' volume. So small a cell can't hold a shallow, hydrogen-like state. A state with no unpaired electron is spin-restricted. Each method has its own state of each charge, which is the lowest that it found, except that one with a spread carrier has to be 0.7 eV lower to count, and one with a carrier trapped elsewhere 0.5 eV. Charges that weren't tried can be lower, as the film itself can trap further carriers. A bond is any contact within 0.45 Å of the covalent radii's sum that no third atom bridges at over 80°. Formation energies have the Fermi level at the method's own valence edge, and exchange atoms with fcc Al. They leave out what the glass itself gained, where undoing the defect shows a gain. An atom's spin or share is that in its Voronoi cell.", "charges_tried": ["−1", "−2", "−3"], "site": "4 of 6", "place_angstrom": [2.96, 9.18, 3.81], "bonds_of_the_Al_that_was_there_in_r2scan": "O at 1.77, O at 1.79, O at 1.85, O at 1.86, O at 2.06 Å", "the_host_cells_atoms_by_number_of_bonds_in_r2scan": {"Al": {"4": 10, "5": 8, "6": 2}, "O": {"2": 2, "3": 54, "4": 13, "5": 1}, "Zr": {"5": 1, "6": 8, "7": 10, "8": 1}}, "structure_before_relaxing_made_from_the_r2scan_host": {"lattice_angstrom": [[10.825, 0.363, -0.146], [0.36, 10.8, 0.11], [-0.147, 0.114, 10.931]], "positions_angstrom": {"Al1": [8.62, 1.6, 8.9], "Al2": [7.58, 10.21, 0.3], "Al3": [9.9, 3.07, 6.56], "Al4": [7.28, 7.01, 9.49], "Al5": [2.55, 7.29, 1.94], "Al6": [4.23, 2.61, 1.33], "Al7": [7.4, 5.77, 1.21], "Al8": [0.47, 0.32, 7.69], "Al9": [0.63, 0.97, 4.49], "Al10": [3.41, 1.1, 4.15], "Al11": [5.43, 6.5, 3.53], "Al12": [4.3, 4.5, 7.26], "Al13": [6.0, 3.12, 3.83], "Al14": [-0.04, 1.85, 0.77], "Al15": [7.26, 8.46, 2.86], "Al16": [5.66, 9.37, 5.38], "Al17": [8.4, 4.58, 8.65], "Al18": [2.14, 2.72, 6.81], "Al19": [8.94, 8.15, 7.1], "O20": [10.21, 2.54, 4.97], "O21": [6.53, 9.32, 1.5], "O22": [3.67, 8.76, 9.24], "O23": [0.43, 10.71, 1.55], "O24": [4.21, 10.71, 0.08], "O25": [4.81, 0.51, 8.17], "O26": [4.79, 2.16, 4.75], "O27": [2.15, 1.82, 5.27], "O28": [8.53, 4.0, 7.0], "O29": [3.69, 6.69, 3.3], "O30": [4.61, 6.11, 6.29], "O31": [0.76, 6.1, 5.64], "O32": [2.18, 10.78, 3.63], "O33": [6.29, 4.76, 0.22], "O34": [-0.23, 4.74, 3.29], "O35": [3.4, 4.2, 1.33], "O36": [8.05, 9.9, 3.7], "O37": [4.32, 10.17, 4.61], "O38": [8.63, 4.89, 4.64], "O39": [10.26, 11.22, 3.91], "O40": [4.17, 5.38, 8.77], "O41": [3.5, 7.03, 0.4], "O42": [6.34, 9.62, 10.0], "O43": [1.32, 6.0, 1.52], "O44": [7.97, 8.26, 8.53], "O45": [9.11, 2.29, 1.45], "O46": [7.23, 1.41, 7.67], "O47": [8.36, 7.0, 5.92], "O48": [5.66, 8.69, 7.03], "O49": [9.15, 9.68, 1.04], "O50": [2.59, 8.17, 5.22], "O51": [3.8, 2.76, 7.63], "O52": [1.46, 5.86, 9.66], "O53": [1.82, 1.6, 0.18], "O54": [6.36, 6.85, 2.08], "O55": [3.65, 8.99, 2.11], "O56": [10.57, 7.65, 7.48], "O57": [10.7, 8.15, 10.39], "O58": [1.82, 1.35, 8.07], "O59": [0.53, 3.49, 7.22], "O60": [8.59, 10.71, 9.57], "O61": [8.31, 6.47, 10.85], "O62": [1.35, 8.34, 2.83], "O63": [5.57, 7.18, 9.95], "O64": [4.28, 2.88, 10.47], "O65": [8.04, 4.44, 2.07], "O66": [5.87, 3.84, 6.74], "O67": [10.41, 8.63, 4.76], "O68": [6.79, 1.08, 0.3], "O69": [8.05, 3.19, 9.64], "O70": [8.78, 9.86, 6.69], "O71": [3.44, 1.49, 2.39], "O72": [2.33, 7.25, 7.62], "O73": [7.53, 2.31, 4.31], "O74": [1.0, 10.54, 6.13], "O75": [5.95, 4.93, 4.22], "O76": [0.12, 3.72, 0.63], "O77": [2.59, 4.58, 6.71], "O78": [10.08, 1.5, 10.01], "O79": [9.78, 1.59, 7.48], "O80": [2.48, 4.45, 4.0], "O81": [8.9, 7.62, 2.83], "O82": [6.11, 8.03, 4.27], "O83": [0.55, 2.24, 2.78], "O84": [1.88, 9.37, 0.04], "O85": [9.94, 5.39, 8.88], "O86": [7.17, 5.76, 8.25], "O87": [0.75, 9.53, 8.53], "O88": [5.77, 2.88, 2.13], "O89": [6.55, 10.82, 5.9], "Zr90": [4.49, 7.41, 8.03], "Zr91": [0.79, 5.48, 7.75], "Zr92": [1.76, 7.99, 9.61], "Zr93": [8.18, 0.37, 4.97], "Zr94": [7.35, 2.85, 0.66], "Zr95": [2.52, 10.81, 1.46], "Zr96": [4.41, 5.19, -0.19], "Zr97": [9.41, 3.4, 3.21], "Zr98": [10.46, 10.26, 10.58], "Zr99": [5.48, 1.82, 6.74], "Zr100": [9.79, 6.57, 4.32], "Zr101": [1.53, 4.06, 2.33], "Zr102": [7.21, 5.27, 6.0], "Zr103": [2.76, 5.99, 5.14], "Zr104": [10.26, 9.55, 2.82], "Zr105": [10.56, 6.12, 10.76], "Zr106": [4.77, 8.91, 11.19], "Zr107": [3.39, 1.39, 9.45], "Zr108": [0.95, 8.51, 6.37], "Zr109": [7.04, 10.16, 8.16]}}, "gap_in_hse06_ev": 5.17, "gap_in_r2scan_ev": 4.0, "levels": [{"charges": "−1/−2", "above_valence_edge_in_hse06_ev": 2.06, "below_conduction_edge_in_hse06_ev": 3.12, "above_valence_edge_in_r2scan_ev": 1.04}, {"charges": "−2/−3", "above_valence_edge_in_hse06_ev": 2.06, "below_conduction_edge_in_hse06_ev": 3.11, "above_valence_edge_in_r2scan_ev": 1.39}], "vertical_levels": [{"from_charge": "−2", "to_charge": "−3", "above_valence_edge_in_hse06_ev": 3.58, "below_conduction_edge_in_hse06_ev": 1.59}, {"from_charge": "−3", "to_charge": "−2", "above_valence_edge_in_hse06_ev": 0.7, "below_conduction_edge_in_hse06_ev": 4.47}], "u_by_charge_in_hse06_ev": {"−2": 0.0}, "gained_by_the_glass_itself_in_r2scan_ev": 0.07, "states_in_hse06": [{"charge": "−1", "unpaired_electrons": 0, "carriers": "on or beside the defect", "lowest_of_the_charges_tried_at_fermi_levels": "below 2.06 eV", "formation_energy_in_r2scan_ev": 10.88, "correction_included_in_hse06_ev": 0.22, "new_bonds_between_anions": ["O37–O89 at 1.45 Å"], "other_minima": [{"uncorrected_energy_over_this_in_hse06_ev": 0.72, "unpaired_electrons": 2, "carriers": "some trapped elsewhere in the film"}], "unpaired_electrons_tried_in_either_method": [0, 2], "starts": {"HSE06": 3, "r²SCAN": 33}, "largest_force_ev_per_angstrom": 0.012, "relaxed_positions_of_atoms_that_moved_over_0.15_angstrom": {"Al1": [8.88, 1.62, 8.97], "Al2": [7.57, 10.16, 0.46], "Al5": [2.54, 7.46, 1.97], "Al7": [7.51, 5.89, 1.37], "Al9": [0.72, 0.86, 4.79], "Al10": [3.35, 1.25, 4.19], "Al11": [5.26, 6.36, 3.3], "Al12": [4.3, 4.49, 7.45], "Al14": [0.15, 1.89, 0.82], "Al15": [7.14, 8.54, 3.05], "Al16": [4.73, 8.74, 5.29], "Al18": [2.12, 2.74, 7.02], "O20": [10.4, 2.64, 4.96], "O21": [6.54, 9.15, 1.55], "O23": [0.5, 10.81, 1.65], "O26": [4.72, 2.35, 4.73], "O27": [2.21, 1.79, 5.52], "O29": [3.52, 6.51, 3.24], "O31": [0.91, 6.15, 5.53], "O32": [2.29, 10.93, 3.82], "O33": [6.58, 4.71, 0.01], "O37": [4.82, 10.52, 4.89], "O39": [10.24, 11.27, 4.18], "O40": [4.16, 5.4, 8.94], "O46": [7.19, 1.2, 7.0], "O48": [5.45, 8.64, 6.92], "O50": [3.05, 8.13, 5.35], "O51": [3.78, 2.76, 7.81], "O53": [1.99, 1.51, 0.29], "O54": [5.82, 6.42, 1.66], "O55": [3.74, 8.89, 1.99], "O56": [10.56, 7.73, 7.24], "O60": [8.63, 10.82, 9.43], "O62": [1.17, 8.44, 2.65], "O64": [4.39, 2.79, 10.53], "O67": [10.39, 8.52, 4.57], "O68": [6.91, 1.04, 0.5], "O70": [8.51, 9.78, 6.55], "O71": [3.58, 1.41, 2.43], "O74": [1.08, 10.38, 6.27], "O76": [0.25, 3.79, 0.51], "O78": [10.25, 1.51, 10.06], "O80": [2.45, 4.25, 4.03], "O81": [8.24, 7.13, 2.79], "O82": [5.81, 7.9, 4.1], "O83": [0.6, 2.44, 2.62], "O87": [0.69, 9.6, 8.81], "O89": [6.06, 10.88, 5.54], "Zr93": [7.99, 0.4, 4.99], "Zr95": [2.64, 10.64, 1.73], "Zr96": [4.67, 5.28, -0.01], "Zr99": [5.33, 1.82, 6.69], "Zr100": [9.65, 6.55, 4.21], "Zr101": [1.57, 4.22, 2.24], "Zr103": [2.85, 5.78, 5.11], "Zr104": [10.34, 9.79, 2.81], "Zr107": [3.37, 1.35, 9.62], "Zr108": [1.12, 8.34, 6.09]}}, {"charge": "−2", "unpaired_electrons": 1, "carriers": "on or beside the defect", "lowest_of_the_charges_tried_at_fermi_levels": "above 2.06 eV and below 2.06 eV", "formation_energy_in_r2scan_ev": 11.92, "correction_included_in_hse06_ev": 0.6, "atoms_with_most_spin": [{"atom": "O37", "spin": 0.65, "from_where_the_vacancy_was_made_angstrom": 2.3, "bonds": "Al at 1.76, Al at 1.83 Å"}, {"atom": "O89", "spin": 0.27, "from_where_the_vacancy_was_made_angstrom": 4.4, "bonds": "Zr at 2.07, Zr at 2.07, Zr at 2.44 Å"}], "other_minima": [{"uncorrected_energy_over_this_in_hse06_ev": 0.13, "unpaired_electrons": 1}, {"uncorrected_energy_over_this_in_hse06_ev": 0.61, "unpaired_electrons": 1}, {"uncorrected_energy_over_this_in_hse06_ev": 2.55, "unpaired_electrons": 1, "carriers": "some trapped elsewhere in the film"}], "unpaired_electrons_tried_in_either_method": [1], "starts": {"HSE06": 4, "r²SCAN": 19}, "largest_force_ev_per_angstrom": 0.013, "relaxed_positions_of_atoms_that_moved_over_0.15_angstrom": {"Al5": [2.55, 7.47, 1.96], "Al7": [7.49, 5.88, 1.36], "Al9": [0.69, 0.88, 4.77], "Al10": [3.34, 1.24, 4.22], "Al11": [5.27, 6.38, 3.32], "Al12": [4.29, 4.49, 7.43], "Al15": [7.13, 8.55, 2.98], "Al16": [4.72, 8.8, 5.29], "Al18": [2.1, 2.74, 6.99], "O20": [10.37, 2.65, 4.97], "O21": [6.59, 9.14, 1.45], "O26": [4.74, 2.32, 4.79], "O27": [2.15, 1.83, 5.48], "O29": [3.53, 6.52, 3.25], "O31": [0.9, 6.17, 5.53], "O32": [2.24, 10.94, 3.78], "O33": [6.54, 4.71, 0.05], "O37": [4.5, 10.5, 4.9], "O39": [10.26, 11.29, 4.12], "O40": [4.16, 5.39, 8.93], "O48": [5.46, 8.64, 6.92], "O50": [3.04, 8.11, 5.37], "O51": [3.76, 2.77, 7.78], "O53": [1.92, 1.49, 0.25], "O54": [5.82, 6.44, 1.68], "O55": [3.74, 8.91, 1.98], "O56": [10.57, 7.74, 7.26], "O62": [1.19, 8.43, 2.66], "O64": [4.37, 2.77, 10.53], "O67": [10.39, 8.54, 4.59], "O68": [6.92, 1.03, 0.45], "O74": [1.06, 10.4, 6.27], "O76": [0.22, 3.78, 0.5], "O80": [2.44, 4.28, 4.02], "O81": [8.24, 7.13, 2.78], "O82": [5.81, 7.94, 4.08], "O83": [0.58, 2.44, 2.62], "O84": [1.88, 9.31, 0.19], "O87": [0.7, 9.6, 8.8], "O89": [6.45, 10.95, 5.88], "Zr93": [7.99, 0.34, 4.97], "Zr95": [2.62, 10.66, 1.71], "Zr96": [4.66, 5.29, -0.02], "Zr100": [9.65, 6.57, 4.22], "Zr101": [1.56, 4.21, 2.24], "Zr103": [2.83, 5.81, 5.11], "Zr104": [10.36, 9.79, 2.8], "Zr107": [3.34, 1.35, 9.6], "Zr108": [1.12, 8.36, 6.1]}}, {"charge": "−3", "unpaired_electrons": 0, "lowest_of_the_charges_tried_at_fermi_levels": "above 2.06 eV", "formation_energy_in_r2scan_ev": 13.31, "correction_included_in_hse06_ev": 1.37, "other_minima": [{"uncorrected_energy_over_this_in_hse06_ev": 0.07, "unpaired_electrons": 0}], "unpaired_electrons_tried_in_either_method": [0], "starts": {"HSE06": 2, "r²SCAN": 16}, "largest_force_ev_per_angstrom": 0.032, "relaxed_positions_of_atoms_that_moved_over_0.15_angstrom": {"Al5": [2.6, 7.47, 1.99], "Al7": [7.52, 5.94, 1.43], "Al9": [0.68, 0.94, 4.71], "Al11": [5.31, 6.52, 3.42], "Al14": [0.11, 1.92, 0.72], "Al15": [7.25, 8.61, 2.97], "Al16": [5.47, 9.39, 5.41], "O20": [10.35, 2.7, 4.93], "O21": [6.62, 9.19, 1.46], "O23": [0.47, 10.88, 1.52], "O27": [2.12, 1.88, 5.41], "O29": [3.59, 6.58, 3.28], "O32": [2.11, 11.0, 3.65], "O33": [6.54, 4.76, 0.06], "O34": [-0.32, 4.89, 3.12], "O37": [4.22, 10.46, 5.1], "O39": [10.26, 11.36, 4.04], "O45": [9.2, 2.41, 1.36], "O50": [2.45, 7.95, 5.15], "O54": [5.84, 6.5, 1.74], "O55": [3.75, 8.94, 1.93], "O62": [1.21, 8.53, 2.44], "O64": [4.4, 2.77, 10.52], "O67": [10.4, 8.54, 4.49], "O68": [6.91, 1.06, 0.47], "O71": [3.57, 1.39, 2.43], "O76": [0.24, 3.81, 0.46], "O81": [8.28, 7.15, 2.77], "O82": [5.96, 8.11, 4.15], "O83": [0.56, 2.48, 2.58], "Zr95": [2.6, 10.66, 1.67], "Zr96": [4.66, 5.32, -0.01], "Zr101": [1.57, 4.22, 2.23], "Zr104": [10.4, 9.84, 2.75], "Zr108": [0.96, 8.44, 6.18]}}]}